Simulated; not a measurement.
{"formula": "Y2Cu2Sn", "space_group": "Immm", "property": "optical response and colour of a metal", "method": {"name": "r²SCAN", "program": "dft", "known_error": "In our tests on 21 metals, its reflectance near 633 nm missed the measured one by 4 percentage points in the median, but by 19 to 28 in copper, TiN and AuAl₂, and in an earlier test by 38 in VN."}, "notes": ["The spectrum is that of independent particles, without local fields or spin–orbit coupling. The free electrons' damping isn't calculated, but taken as 0.1 eV. The transitions between bands are smeared by 0.1 eV, and their lifetimes, which would smooth peaks and dips, are left out.", "A reflectance is a flat surface's at normal incidence, and the colour is that of its mirror reflection in daylight. They and ε are means over polarisations. The film is free-standing and has that mean ε, and the sunlight is AM1.5G. The sphere is far smaller than the wavelength, and a value for a range is a mean over photon energy.", "r²SCAN puts the filled d bands of Cu too high, so any transitions from them begin too low, in a true metal by some tenths of an eV. These are the figures of the magnetic order that is given, and can change much with that order. The plasma energy and colour can be far off if the moments are false.", "The lowest plasmon is taken as the first energy at which ε₁ rises through zero with an ε₂ under 2, or under 5 if that zero is sharp. The strongest peak of energy loss can lie far higher. Over 8 eV ε₁ often grazes zero, so the plasmon can be many eV wide, and another zero could have counted. Its energy hasn't been tested against measurement."], "caution": "The crystal's structure or ground state is in some doubt; see the notes after the results.", "values": {"unscreened_plasma_energy_of_free_electrons_eV": 3.65, "least_unscreened_plasma_energy_over_polarisations_eV": 3.09, "polarisation_of_plasmon_and_onset": "along b", "lowest_plasmon_eV": 13.13, "interband_onset_eV": null, "reflectance_percent": {"450 nm": 43, "550 nm": 49, "633 nm": 59, "650 nm": 59}, "permittivity_at_633_nm": {"ε1": -6.1, "ε2": 15}, "interband_ε2": {"0.5 eV": 38, "0.75 eV": 35, "1 eV": 33, "1.25 eV": 29, "1.5 eV": 25, "2 eV": 14, "3 eV": 8.6, "5 eV": 7.2}, "plasmonic_quality_−ε1/ε2_at_633_nm": 0.4, "colour_CIELAB": {"L*": 76, "a*": 4, "b*": 9, "C*": 9}, "sunlight_absorbed_by_an_opaque_piece_percent": 44, "daylight_through_a_10_nm_film_percent": 35, "width_of_hyperbolic_range_eV": 0.0, "absorption_of_a_small_sphere_in_water_um2_per_um3": {"400 to 700 nm": 22, "700 to 1350 nm": 5.4}, "mean_interband_ε2_from_800_to_2500_nm": 32}, "structure": {"cell": {"a": 4.219, "b": 5.757, "c": 8.674}, "sites": [["Y", "4i", 0, 0, 0.2964], ["Cu", "4g", 0, 0.2907, 0], ["Sn", "2b", 0, 0.5, 0.5]], "relaxed_in": "r²SCAN", "starting_structure": "a calculated one from the Alexandria database"}, "ground_state": {"method": "r²SCAN", "program": "dft", "energy_above_hull_meV_per_atom": 78, "magnetic_order": "ferromagnetic", "kind_of_order_is_decided_in_this_method": false}, "notes_on_the_results": {"notes": ["The free electrons' plasma energy is 3.65 eV (3.7 along a, 4.1 along b and 3.1 along c). The plasmon is given for light polarised along b, where the crystal conducts best. That polarisation's ε₁ first rises through zero at 1.03 eV, but with an ε₂ of 30 that is too damped to count as a plasmon. The lowest zero that is sharp, or has little loss, is the plasmon at 13.13 eV.", "Up to 8 eV, the mean ε₂ of the transitions between bands has a local peak of 11 at 3.8 eV. For light polarised along b, the ε₂ of the transitions between bands is already over 1 at 0.3 eV, the lowest energy that is looked at, so no onset is given. A clear window, in which it stays under 1 just above the plasmon, is looked for only where the plasmon lies under 5 eV.", "At 633 nm, depending on the polarisation, it reflects 59% along a, 63% along b and 55% along c, a contrast of 8 points.", "The absorption of a small sphere of it in water has no strong, clear peak between 0.5 and 5 eV, but rises to 66 μm² per μm³ by 5 eV. The sphere's plasmon needs ε₁ near −3.5 and a small ε₂.", "From 2.22 eV to 4.59 eV, ε₁ is negative for one polarisation and positive for another, and that is the widest of several such stretches. But to count as hyperbolic it has to be larger in size than ε₂ in both, and no such range is 0.05 eV wide. Within that stretch it comes nearest at 3.08 eV, where ε is 2.9 + 7.7i along a, −2.8 + 9.6i along b and 2.2 + 7.8i along c.", "The remaining notes are on the crystal's structure and ground state.", "Another structure of this formula, one from Alexandria in space group Cmmm, lies 36 meV per atom below the crystal.", "The magnetic order is undecided, since the lowest states are too close to rank with confidence. DFT often gives a metal weak moments that the real one lacks, so this one's may not be real."]}, "run_times": {"this_property": ["r²SCAN single point with independent-particle optics (5 atoms, 864 k-points, 432-point k-mesh for the optics, 80 bands, k·p interpolation between the k-points, spin-polarised): 2.3 min on 4 vCPUs (Intel Xeon)."]}}